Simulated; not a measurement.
{"formula": "HfZrNi", "space_group": "Fmmm", "property": "Bader charges", "method": {"name": "r²SCAN, with Bader's analysis of the density", "program": "our DFT code", "known_error": "In our tests on over 100 crystals, our DFT code's and VASP's mean charges of an element differed by 0.01 e in the median, and by about 0.3 e at most, in perchlorates, where our DFT code's match a calculation with all the electrons."}, "notes": ["A Bader charge is not an oxidation state: in a salt it's usually smaller, and in an alloy it also counts how the atoms share the space.", "Our own script averages the atoms' charges, and gives any maximum of the density on a bond between two like atoms of a non-metal or metalloid to those atoms.", "Electrons between the atoms, as in an electride, count as an atom's unless the density has a maximum there.", "The values leave out spin–orbit coupling."], "structure": {"cell": {"a": 5.21, "b": 8.805, "c": 9.419}, "sites": [["Hf", "8i", 0, 0, 0.1612], ["Zr", "8h", 0, 0.3338, 0], ["Ni", "8f", 0.25, 0.25, 0.25]], "relaxed_in": "r²SCAN", "starting_structure": "a calculated one from the Alexandria database"}, "values": {"mean_charges_e": {"Hf": 0.73, "Zr": 0.78, "Ni": -1.51}, "mean_basin_volumes_Å3": {"Hf": 18.3, "Zr": 17.8, "Ni": 17.9}}, "ground_state": {"method": "r²SCAN", "program": "our DFT code", "energy_above_hull_meV_per_atom": 19, "magnetic_order": "none"}, "run_times": {"this_property": ["Our DFT code, r²SCAN single point with Bader charges (6 atoms, 864 k-points): 35 s on 4 vCPUs (AMD EPYC)."]}}